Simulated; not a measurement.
{"subject": "A step of wet etching: the Si–N bond of SiF₃–NHSi(NH₂)₃, attacked in water by F⁻, with 3 further water molecules", "context": "The cluster is a free molecule that stands for one site of silicon nitride, with no lattice to hold it. The etchant is met in ammonium fluoride and buffered HF. Clusters and etchants are crossed systematically, so this needn't be a workable etch, and one step's rate isn't a film's etch rate.", "cluster_smiles": "N[Si](N)(N)[NH:2][Si:1](F)(F)F", "etchant_smiles": "[F-:3]", "numbered_atoms": "1 is the centre, 2 leaves it, and 3 or an atom like it attacks. Protons on N, O, S and halogens are free to move, so the names are of the starting forms.", "total_charge": -1, "method": {"search": "A learned potential (OrbMol-v2), with a correction for the solvent that we fitted to DFT, searched at random for the complexes, intermediates and saddles, with protons passing directly or by way of the other molecules. It kept only paths on which the named etchant breaks the named bond, though a water may bind the centre too, and which leave the cluster's other bonds whole. So an attack by another of the molecules, on another bond or on a capping group may be faster. Most of that search ran on a quicker network that we taught to copy the potential, which then refined the lowest. All structures are closed shells, so no path by way of radicals, or of the solid's own electrons and holes, was searched.", "structures_and_vibrations": "B3LYP-D4 in PySCF, in a C-PCM continuum of water with SMD's radii (but at least 2 Å for metals), then converged the lowest candidates, followed each saddle downhill to both its ends by relaxations in short steps, and gave the vibrations, by differences of its forces. Its basis is def2-SVP on H to F, and def2-TZVP on heavier atoms without the main groups' f functions, with diffuse functions on N, chalcogens and halogens. Every structure, vibration and energy here is from DFT or beyond. ", "energies": "Final energies are single points by PySCF, in the def2-TZVPD basis with density fitting, in SMD's continuum of water at 25 °C, with SMD18's radii for Br and I and at least 2 Å for each metal. Elements past Kr have def2's scalar-relativistic core potentials, and there is no other relativity, no spin–orbit coupling and no counterpoise correction. The second continuum is C-PCM, with 1.2 times the van der Waals radii (1.32 Å for H, and at least 2.4 Å for metals) and no surface tensions. The values in a vacuum are on the same structures. There most ions with two or more negative charges don't bind their last electrons, which only the basis holds in. CCSD(T) is a composite estimate of its basis limit in a vacuum, with ωB97M-V's solvation energy added: Hartree–Fock in quadruple zeta, MP2's correlation extrapolated from triple and quadruple zeta (both by PySCF), and Psi4's DLPNO-CCSD(T) less its local MP2 in triple zeta, with its normal cut-offs, but for a tight one on pairs and looser ones on triples. The bases are jun-cc-pV(n+d)Z for H, B to F and Al to Cl, cc-pwCVnZ for the d block, and aug-cc-pwCVnZ less its highest diffuse shell for the heavier p block, with core potentials from Cu on. The d block's outer cores and the heavier p block's d shells are correlated, and other cores are frozen. On 14 small reactions of ours, the local approximation was 0.014 eV (0.6% of their mean size) from canonical CCSD(T) on average, and at most 0.04 eV (3%), and bound every complex a little too weakly.", "charges_and_bond_orders": "Charges, Wiberg's bond orders (both in intrinsic atomic orbitals) and frontier levels are ωB97M-V's in SMD. Atoms are numbered by their lines in that point's own structure, and angles are in degrees.", "free_energies": "A free energy adds to each method's energy the zero-point and thermal terms of a rigid rotor and harmonic oscillator, with Grimme's free-rotor entropy for soft modes, at 1 mol/L. Each state is the lowest arrangement that was found for it, with no symmetry number or entropy of conformers, so values are for one bond. Changes of conformer and of hydrogen bonds, the moves of protons away from an intermediate's centre or within the reactants' and products' complexes, and a metal's uptake of water are all taken to be fast.", "barriers_and_rates": "The barrier is the largest rise in free energy along the path, from the separate reactants, their complex, or any intermediate that is reached before that rise's top. B3LYP-D4, with estimated thermal terms, judges which minima off the path are so reached. But where such a minimum seemed deep enough to raise the barrier, and its way in lay within about 30 kJ/mol of that top, ωB97M-V at 25 °C settles it for all methods. Every method's barrier is along the path that is lowest by ωB97M-V, which needn't be its own lowest. Rates are Eyring's, with no tunnelling or recrossing. The continuum is that of pure water at 25 °C at every temperature, which is a rough stand-in for a hot or concentrated bath, and its own entropy is counted in the energy. Bringing molecules together costs a gas's entropy here, so a barrier from the separate reactants probably grows too fast with temperature, by roughly 15 kJ/mol in 100 K, and these rates give no reliable activation energy."}, "known_errors": "These calculations missed their check against measurements, in every method. On 31 measured rates of molecules in water, ωB97M-V's barriers are 13 kJ/mol (17%) off on average, which is over a hundredfold in rate. It orders 49 of 53 clearly different pairs of molecules' rates rightly, but its differences are about as far off as the measured ones are large. Against 19 etch rates of Si, Ge and their compounds, each taken as one site's barrier, it's 27 kJ/mol (30%) off, and orders only 16 of 21 clear pairs rightly, so it doesn't predict selectivities. Its 22 activation energies are 30 kJ/mol (51%) too low on average. No molecule tested an oxidation, fluoride's attack on Si, or any bond of Si or Ge but Si–O, and nothing tested HfO₂, ZrO₂, a low-k film or any III–V compound but AlN. For Si–N bonds, ωB97M-V's barriers are 38 kJ/mol (40%) too low on average against six etch rates of silicon nitride, and they wrongly make it faster than silica in dilute HF. In our own tests, three new searches in place of the one, with an earlier and less thorough way of following them up, moved 102 barriers by 4 kJ/mol (6%) on average, 13 of them by over 10, and by at most 26. Converging and vibrating the structures again in a triple-zeta basis on every atom moved 21 smaller cases' barriers by 1.2 kJ/mol (1.4%) on average, and by at most 4. The forces leave out the grid's response. Adding it, on a finer grid, moved 34 structures' free energies by 0.3 kJ/mol on average (0.4% of a typical barrier), and by at most 3.", "separate_reactants": {"about": "The zero of every level is the cluster alone at 1 mol/L, and the etchant together with its waters at 1 mol/L, each in the continuum.", "cluster": {"centre": "Si6", "centre's_charge": 2.07, "centre's_neighbours": [{"atoms": "Si6–N5", "group": "NH(Si), which leaves", "length_ang": 1.663, "bond_order": 0.88, "charge": -1.23, "hydrogen_bonds_accepted": 0}, {"atoms": "Si6–F7", "group": "F", "length_ang": 1.598, "bond_order": 0.64, "charge": -0.58, "hydrogen_bonds_accepted": 0, "angle_from_the_leaving_atom": 115}, {"atoms": "Si6–F8", "group": "F", "length_ang": 1.597, "bond_order": 0.64, "charge": -0.57, "hydrogen_bonds_accepted": 0, "angle_from_the_leaving_atom": 115}, {"atoms": "Si6–F9", "group": "F", "length_ang": 1.597, "bond_order": 0.65, "charge": -0.57, "hydrogen_bonds_accepted": 0, "angle_from_the_leaving_atom": 111}], "highest_filled_eV": -9.478, "lowest_empty_eV": 0.656}, "etchant_with_its_waters": {"molecules": "F⁻ + 3 H₂O", "highest_filled_eV": -11.043, "imaginary_modes_counted_as_real_per_cm": ["44i"]}}, "mechanism": "associative: the centre takes a new group, and the bond breaks afterwards", "lowest_path_found": [{"point": "the reactants' complex", "molecules": "Si₂H₇N₄F₃ + F⁻ + 3 H₂O", "free_energy_at_25_C_kJ_per_mol": {"ωB97M-V": 23.5, "PBE0-D3(BJ)": 18.8, "r²SCAN-D4": 16.0, "LC-ωPBE-D3(BJ)": 26.4, "ωB97M-V in C-PCM": 29.6}, "energy_without_thermal_terms_by_ωB97M-V_kJ_per_mol": -46.9, "centre": "Si6", "centre's_charge": 2.06, "centre's_neighbours": [{"atoms": "Si6–N5", "group": "NH(Si), which leaves", "length_ang": 1.66, "bond_order": 0.88, "charge": -1.23, "hydrogen_bonds_accepted": 0}, {"atoms": "Si6–F7", "group": "F", "length_ang": 1.599, "bond_order": 0.64, "charge": -0.58, "hydrogen_bonds_accepted": 0, "angle_from_the_leaving_atom": 116}, {"atoms": "Si6–F8", "group": "F", "length_ang": 1.597, "bond_order": 0.64, "charge": -0.57, "hydrogen_bonds_accepted": 0, "angle_from_the_leaving_atom": 115}, {"atoms": "Si6–F9", "group": "F", "length_ang": 1.599, "bond_order": 0.64, "charge": -0.57, "hydrogen_bonds_accepted": 0, "angle_from_the_leaving_atom": 111}], "imaginary_modes_counted_as_real_per_cm": ["18i"]}, {"point": "saddle 1", "what": "Between the two ends of its descents, Si6–F10 forms.", "unstable_mode_per_cm": "30i", "that_mode_mostly_changes": ["Si6–F10"], "free_energy_at_25_C_kJ_per_mol": {"ωB97M-V": 43.1, "PBE0-D3(BJ)": 40.6, "r²SCAN-D4": 35.2, "LC-ωPBE-D3(BJ)": 46.6, "ωB97M-V in C-PCM": 45.9}, "energy_without_thermal_terms_by_ωB97M-V_kJ_per_mol": -33.1, "centre": "Si6", "centre's_charge": 2.05, "centre's_neighbours": [{"atoms": "Si6–N5", "group": "NH(Si), which leaves", "length_ang": 1.666, "bond_order": 0.86, "charge": -1.22, "hydrogen_bonds_accepted": 0}, {"atoms": "Si6–F7", "group": "F", "length_ang": 1.593, "bond_order": 0.65, "charge": -0.57, "hydrogen_bonds_accepted": 0, "angle_from_the_leaving_atom": 113}, {"atoms": "Si6–F8", "group": "F", "length_ang": 1.597, "bond_order": 0.64, "charge": -0.57, "hydrogen_bonds_accepted": 0, "angle_from_the_leaving_atom": 118}, {"atoms": "Si6–F9", "group": "F", "length_ang": 1.605, "bond_order": 0.63, "charge": -0.58, "hydrogen_bonds_accepted": 0, "angle_from_the_leaving_atom": 111}, {"atoms": "Si6–F10", "group": "F", "length_ang": 3.002, "bond_order": 0.05, "charge": -0.74, "hydrogen_bonds_accepted": 2, "angle_from_the_leaving_atom": 78}]}, {"point": "intermediate 1", "what": "an adduct", "molecules": "Si₂H₇N₄F₄⁻ + 3 H₂O", "free_energy_at_25_C_kJ_per_mol": {"ωB97M-V": -21.9, "PBE0-D3(BJ)": -20.7, "r²SCAN-D4": -26.6, "LC-ωPBE-D3(BJ)": -16.4, "ωB97M-V in C-PCM": -22.0}, "energy_without_thermal_terms_by_ωB97M-V_kJ_per_mol": -103.2, "centre": "Si6", "centre's_charge": 1.99, "centre's_neighbours": [{"atoms": "Si6–N5", "group": "NH(Si), which leaves", "length_ang": 1.71, "bond_order": 0.78, "charge": -1.2, "hydrogen_bonds_accepted": 0}, {"atoms": "Si6–F7", "group": "F", "length_ang": 1.704, "bond_order": 0.5, "charge": -0.64, "hydrogen_bonds_accepted": 0, "angle_from_the_leaving_atom": 92}, {"atoms": "Si6–F8", "group": "F", "length_ang": 1.642, "bond_order": 0.59, "charge": -0.6, "hydrogen_bonds_accepted": 0, "angle_from_the_leaving_atom": 125}, {"atoms": "Si6–F9", "group": "F", "length_ang": 1.652, "bond_order": 0.57, "charge": -0.6, "hydrogen_bonds_accepted": 1, "angle_from_the_leaving_atom": 122}, {"atoms": "Si6–F10", "group": "F", "length_ang": 1.722, "bond_order": 0.48, "charge": -0.63, "hydrogen_bonds_accepted": 1, "angle_from_the_leaving_atom": 92}]}, {"point": "saddle 2", "what": "Between the two ends of its descents, Si6–O13 forms.", "unstable_mode_per_cm": "98i", "that_mode_mostly_changes": ["Si6–O13"], "free_energy_at_25_C_kJ_per_mol": {"ωB97M-V": 15.5, "PBE0-D3(BJ)": 20.3, "r²SCAN-D4": 11.9, "LC-ωPBE-D3(BJ)": 22.7, "ωB97M-V in C-PCM": 14.6}, "energy_without_thermal_terms_by_ωB97M-V_kJ_per_mol": -67.8, "centre": "Si6", "centre's_charge": 1.97, "centre's_neighbours": [{"atoms": "Si6–N5", "group": "NH(Si), which leaves", "length_ang": 1.771, "bond_order": 0.69, "charge": -1.18, "hydrogen_bonds_accepted": 1}, {"atoms": "Si6–F7", "group": "F", "length_ang": 1.693, "bond_order": 0.52, "charge": -0.65, "hydrogen_bonds_accepted": 0, "angle_from_the_leaving_atom": 90}, {"atoms": "Si6–F8", "group": "F", "length_ang": 1.654, "bond_order": 0.56, "charge": -0.62, "hydrogen_bonds_accepted": 0, "angle_from_the_leaving_atom": 105}, {"atoms": "Si6–F9", "group": "F", "length_ang": 1.694, "bond_order": 0.51, "charge": -0.63, "hydrogen_bonds_accepted": 0, "angle_from_the_leaving_atom": 91}, {"atoms": "Si6–F10", "group": "F", "length_ang": 1.674, "bond_order": 0.56, "charge": -0.62, "hydrogen_bonds_accepted": 0, "angle_from_the_leaving_atom": 157}, {"atoms": "Si6–O13", "group": "OH₂", "length_ang": 2.589, "bond_order": 0.12, "charge": -0.78, "hydrogen_bonds_accepted": 0, "angle_from_the_leaving_atom": 82}]}, {"point": "intermediate 2", "what": "an adduct", "molecules": "Si₂H₉N₄OF₄⁻ + 2 H₂O", "free_energy_at_25_C_kJ_per_mol": {"ωB97M-V": 10.9, "PBE0-D3(BJ)": 14.3, "r²SCAN-D4": 5.0, "LC-ωPBE-D3(BJ)": 15.2, "ωB97M-V in C-PCM": 9.5}, "energy_without_thermal_terms_by_ωB97M-V_kJ_per_mol": -77.2, "centre": "Si6", "centre's_charge": 1.94, "centre's_neighbours": [{"atoms": "Si6–N5", "group": "NH(Si), which leaves", "length_ang": 1.815, "bond_order": 0.62, "charge": -1.18, "hydrogen_bonds_accepted": 1}, {"atoms": "Si6–F7", "group": "F", "length_ang": 1.7, "bond_order": 0.5, "charge": -0.66, "hydrogen_bonds_accepted": 0, "angle_from_the_leaving_atom": 91}, {"atoms": "Si6–F8", "group": "F", "length_ang": 1.69, "bond_order": 0.52, "charge": -0.64, "hydrogen_bonds_accepted": 0, "angle_from_the_leaving_atom": 97}, {"atoms": "Si6–F9", "group": "F", "length_ang": 1.706, "bond_order": 0.49, "charge": -0.64, "hydrogen_bonds_accepted": 0, "angle_from_the_leaving_atom": 91}, {"atoms": "Si6–F10", "group": "F", "length_ang": 1.706, "bond_order": 0.52, "charge": -0.65, "hydrogen_bonds_accepted": 0, "angle_from_the_leaving_atom": 171}, {"atoms": "Si6–O13", "group": "OH₂", "length_ang": 2.005, "bond_order": 0.34, "charge": -0.71, "hydrogen_bonds_accepted": 0, "angle_from_the_leaving_atom": 89}]}, {"point": "saddle 3", "what": "Between the two ends of its descents, H21 moves from O11 to N3.", "unstable_mode_per_cm": "678i", "that_mode_mostly_changes": ["N3–H21", "O11–H21"], "free_energy_at_25_C_kJ_per_mol": {"ωB97M-V": 13.6, "PBE0-D3(BJ)": 14.5, "r²SCAN-D4": 1.6, "LC-ωPBE-D3(BJ)": 15.3, "ωB97M-V in C-PCM": 13.3}, "energy_without_thermal_terms_by_ωB97M-V_kJ_per_mol": -69.5, "centre": "Si6", "centre's_charge": 1.93, "centre's_neighbours": [{"atoms": "Si6–N5", "group": "NH(Si), which leaves", "length_ang": 1.807, "bond_order": 0.62, "charge": -1.2, "hydrogen_bonds_accepted": 0}, {"atoms": "Si6–F7", "group": "F", "length_ang": 1.742, "bond_order": 0.46, "charge": -0.63, "hydrogen_bonds_accepted": 1, "angle_from_the_leaving_atom": 93}, {"atoms": "Si6–F8", "group": "F", "length_ang": 1.708, "bond_order": 0.5, "charge": -0.66, "hydrogen_bonds_accepted": 0, "angle_from_the_leaving_atom": 92}, {"atoms": "Si6–F9", "group": "F", "length_ang": 1.716, "bond_order": 0.51, "charge": -0.66, "hydrogen_bonds_accepted": 0, "angle_from_the_leaving_atom": 177}, {"atoms": "Si6–F10", "group": "F", "length_ang": 1.722, "bond_order": 0.49, "charge": -0.62, "hydrogen_bonds_accepted": 1, "angle_from_the_leaving_atom": 94}, {"atoms": "Si6–O11", "group": "OH₂", "length_ang": 1.873, "bond_order": 0.43, "charge": -0.77, "hydrogen_bonds_accepted": 0, "angle_from_the_leaving_atom": 90}], "other_changing_bonds": [{"atoms": "N3–H21", "length_ang": 1.36, "bond_order": 0.37}, {"atoms": "O11–H21", "length_ang": 1.159, "bond_order": 0.47}]}, {"point": "intermediate 3", "what": "an adduct", "molecules": "Si₂H₉N₄OF₄⁻ + 2 H₂O", "free_energy_at_25_C_kJ_per_mol": {"ωB97M-V": -2.7, "PBE0-D3(BJ)": 7.1, "r²SCAN-D4": -5.4, "LC-ωPBE-D3(BJ)": -0.8, "ωB97M-V in C-PCM": 0.0}, "energy_without_thermal_terms_by_ωB97M-V_kJ_per_mol": -91.5, "centre": "Si6", "centre's_charge": 1.92, "centre's_neighbours": [{"atoms": "Si6–N5", "group": "NH(Si), which leaves", "length_ang": 1.822, "bond_order": 0.58, "charge": -1.2, "hydrogen_bonds_accepted": 0}, {"atoms": "Si6–F7", "group": "F", "length_ang": 1.746, "bond_order": 0.45, "charge": -0.66, "hydrogen_bonds_accepted": 0, "angle_from_the_leaving_atom": 90}, {"atoms": "Si6–F8", "group": "F", "length_ang": 1.718, "bond_order": 0.49, "charge": -0.67, "hydrogen_bonds_accepted": 0, "angle_from_the_leaving_atom": 92}, {"atoms": "Si6–F9", "group": "F", "length_ang": 1.726, "bond_order": 0.5, "charge": -0.66, "hydrogen_bonds_accepted": 0, "angle_from_the_leaving_atom": 179}, {"atoms": "Si6–F10", "group": "F", "length_ang": 1.752, "bond_order": 0.46, "charge": -0.63, "hydrogen_bonds_accepted": 1, "angle_from_the_leaving_atom": 92}, {"atoms": "Si6–O11", "group": "OH", "length_ang": 1.791, "bond_order": 0.52, "charge": -0.88, "hydrogen_bonds_accepted": 2, "angle_from_the_leaving_atom": 91}]}, {"point": "saddle 4", "what": "Between the two ends of its descents, H24 moves from O12 to N5.", "unstable_mode_per_cm": "878i", "that_mode_mostly_changes": ["O12–H24", "N5–H24"], "free_energy_at_25_C_kJ_per_mol": {"ωB97M-V": 15.8, "PBE0-D3(BJ)": 15.6, "r²SCAN-D4": -0.2, "LC-ωPBE-D3(BJ)": 13.6, "ωB97M-V in C-PCM": 17.7}, "energy_without_thermal_terms_by_ωB97M-V_kJ_per_mol": -61.7, "centre": "Si6", "centre's_charge": 1.94, "centre's_neighbours": [{"atoms": "Si6–N5", "group": "NH₂(Si), which leaves", "length_ang": 1.947, "bond_order": 0.46, "charge": -1.05, "hydrogen_bonds_accepted": 0}, {"atoms": "Si6–F7", "group": "F", "length_ang": 1.722, "bond_order": 0.47, "charge": -0.65, "hydrogen_bonds_accepted": 0, "angle_from_the_leaving_atom": 90}, {"atoms": "Si6–F8", "group": "F", "length_ang": 1.709, "bond_order": 0.51, "charge": -0.66, "hydrogen_bonds_accepted": 0, "angle_from_the_leaving_atom": 177}, {"atoms": "Si6–F9", "group": "F", "length_ang": 1.716, "bond_order": 0.5, "charge": -0.66, "hydrogen_bonds_accepted": 0, "angle_from_the_leaving_atom": 87}, {"atoms": "Si6–F10", "group": "F", "length_ang": 1.71, "bond_order": 0.49, "charge": -0.66, "hydrogen_bonds_accepted": 0, "angle_from_the_leaving_atom": 89}, {"atoms": "Si6–O13", "group": "OH", "length_ang": 1.76, "bond_order": 0.55, "charge": -0.93, "hydrogen_bonds_accepted": 1, "angle_from_the_leaving_atom": 91}], "other_changing_bonds": [{"atoms": "N5–H24", "length_ang": 1.227, "bond_order": 0.5}, {"atoms": "O12–H24", "length_ang": 1.308, "bond_order": 0.35}]}, {"point": "intermediate 4", "what": "an adduct", "molecules": "Si₂H₉N₄OF₄⁻ + 2 H₂O", "free_energy_at_25_C_kJ_per_mol": {"ωB97M-V": -52.0, "PBE0-D3(BJ)": -43.4, "r²SCAN-D4": -55.2, "LC-ωPBE-D3(BJ)": -49.0, "ωB97M-V in C-PCM": -49.6}, "energy_without_thermal_terms_by_ωB97M-V_kJ_per_mol": -142.5, "centre": "Si6", "centre's_charge": 1.96, "centre's_neighbours": [{"atoms": "Si6–N5", "group": "NH₂(Si), which leaves", "length_ang": 2.002, "bond_order": 0.4, "charge": -0.94, "hydrogen_bonds_accepted": 0}, {"atoms": "Si6–F7", "group": "F", "length_ang": 1.713, "bond_order": 0.48, "charge": -0.64, "hydrogen_bonds_accepted": 0, "angle_from_the_leaving_atom": 89}, {"atoms": "Si6–F8", "group": "F", "length_ang": 1.697, "bond_order": 0.52, "charge": -0.65, "hydrogen_bonds_accepted": 0, "angle_from_the_leaving_atom": 176}, {"atoms": "Si6–F9", "group": "F", "length_ang": 1.708, "bond_order": 0.5, "charge": -0.65, "hydrogen_bonds_accepted": 0, "angle_from_the_leaving_atom": 86}, {"atoms": "Si6–F10", "group": "F", "length_ang": 1.698, "bond_order": 0.5, "charge": -0.66, "hydrogen_bonds_accepted": 0, "angle_from_the_leaving_atom": 87}, {"atoms": "Si6–O13", "group": "OH", "length_ang": 1.748, "bond_order": 0.57, "charge": -0.9, "hydrogen_bonds_accepted": 1, "angle_from_the_leaving_atom": 90}]}, {"point": "saddle 5", "what": "Between the two ends of its descents, Si6–N5 breaks.", "unstable_mode_per_cm": "91i", "that_mode_mostly_changes": ["N5–Si6"], "free_energy_at_25_C_kJ_per_mol": {"ωB97M-V": -24.0, "PBE0-D3(BJ)": -18.6, "r²SCAN-D4": -30.5, "LC-ωPBE-D3(BJ)": -16.9, "ωB97M-V in C-PCM": -23.1}, "energy_without_thermal_terms_by_ωB97M-V_kJ_per_mol": -114.1, "centre": "Si6", "centre's_charge": 2.01, "centre's_neighbours": [{"atoms": "Si6–N5", "group": "NH₂(Si), which leaves", "length_ang": 2.855, "bond_order": 0.08, "charge": -1.02, "hydrogen_bonds_accepted": 0}, {"atoms": "Si6–F7", "group": "F", "length_ang": 1.686, "bond_order": 0.53, "charge": -0.64, "hydrogen_bonds_accepted": 0, "angle_from_the_leaving_atom": 87}, {"atoms": "Si6–F8", "group": "F", "length_ang": 1.642, "bond_order": 0.57, "charge": -0.62, "hydrogen_bonds_accepted": 0, "angle_from_the_leaving_atom": 175}, {"atoms": "Si6–F9", "group": "F", "length_ang": 1.71, "bond_order": 0.5, "charge": -0.62, "hydrogen_bonds_accepted": 1, "angle_from_the_leaving_atom": 83}, {"atoms": "Si6–F10", "group": "F", "length_ang": 1.663, "bond_order": 0.56, "charge": -0.62, "hydrogen_bonds_accepted": 0, "angle_from_the_leaving_atom": 73}, {"atoms": "Si6–O13", "group": "OH", "length_ang": 1.676, "bond_order": 0.69, "charge": -0.92, "hydrogen_bonds_accepted": 1, "angle_from_the_leaving_atom": 78}]}, {"point": "the products' complex", "molecules": "SiHOF₄⁻ + SiH₈N₄ + 2 H₂O", "free_energy_at_25_C_kJ_per_mol": {"ωB97M-V": -49.4, "PBE0-D3(BJ)": -47.2, "r²SCAN-D4": -56.8, "LC-ωPBE-D3(BJ)": -42.8, "ωB97M-V in C-PCM": -51.1}, "energy_without_thermal_terms_by_ωB97M-V_kJ_per_mol": -129.2, "centre": "Si6", "centre's_charge": 2.03, "centre's_neighbours": [{"atoms": "Si6–N5", "group": "NH₂(Si), which leaves", "length_ang": 3.91, "bond_order": 0, "charge": -1.01, "hydrogen_bonds_accepted": 1}, {"atoms": "Si6–F7", "group": "F", "length_ang": 1.642, "bond_order": 0.58, "charge": -0.61, "hydrogen_bonds_accepted": 0}, {"atoms": "Si6–F8", "group": "F", "length_ang": 1.69, "bond_order": 0.52, "charge": -0.65, "hydrogen_bonds_accepted": 0}, {"atoms": "Si6–F9", "group": "F", "length_ang": 1.642, "bond_order": 0.58, "charge": -0.61, "hydrogen_bonds_accepted": 0}, {"atoms": "Si6–F10", "group": "F", "length_ang": 1.729, "bond_order": 0.48, "charge": -0.62, "hydrogen_bonds_accepted": 2}, {"atoms": "Si6–O13", "group": "OH", "length_ang": 1.64, "bond_order": 0.76, "charge": -0.95, "hydrogen_bonds_accepted": 0}]}], "barrier": {"at_25_C_kJ_per_mol": {"ωB97M-V": 43.1, "PBE0-D3(BJ)": 41.0, "r²SCAN-D4": 38.5, "LC-ωPBE-D3(BJ)": 46.6, "ωB97M-V in C-PCM": 45.9}, "range_over_the_methods_kJ_per_mol": 8.1, "that_range_as_percent_of_ωB97M-V's_barrier": 19, "by_ωB97M-V_it_runs": "from the separate reactants to saddle 1", "its_parts_by_ωB97M-V_kJ_per_mol": {"energy_in_a_vacuum": -26.2, "the_continuum": -6.9, "zero_point_energy": 14.2, "thermal_enthalpy": -5.4, "minus_T_times_entropy": 67.4}, "the_same_rise_by_the_structures'_B3LYP-D4_kJ_per_mol": 37.8}, "rates": [{"celsius": 25, "barrier_by_ωB97M-V_kJ_per_mol": 43.1, "log10_of_the_rate_per_second_with_1_mol_per_L_of_etchant": {"ωB97M-V": 5.2, "PBE0-D3(BJ)": 5.6, "r²SCAN-D4": 6.0, "LC-ωPBE-D3(BJ)": 4.6, "ωB97M-V in C-PCM": 4.7}, "log10_of_the_dilute_rate_constant_from_the_separate_reactants_by_ωB97M-V_L_per_mol_s": 5.2}, {"celsius": 80, "barrier_by_ωB97M-V_kJ_per_mol": 55.2, "log10_of_the_rate_per_second_with_1_mol_per_L_of_etchant": {"ωB97M-V": 4.7, "PBE0-D3(BJ)": 5.1, "r²SCAN-D4": 5.9, "LC-ωPBE-D3(BJ)": 4.2, "ωB97M-V in C-PCM": 4.3}}], "other_minima": [{"point": "intermediate 5", "what": "an adduct", "molecules": "Si₂H₉N₄OF₃ + F⁻ + 2 H₂O", "free_energy_at_25_C_kJ_per_mol": {"ωB97M-V": -24.9, "PBE0-D3(BJ)": -25.8, "r²SCAN-D4": -30.3, "LC-ωPBE-D3(BJ)": -26.5, "ωB97M-V in C-PCM": -24.4}, "energy_without_thermal_terms_by_ωB97M-V_kJ_per_mol": -107.6, "centre": "Si6", "centre's_charge": 1.96, "centre's_neighbours": [{"atoms": "Si6–N5", "group": "NH(Si), which leaves", "length_ang": 1.731, "bond_order": 0.74, "charge": -1.21, "hydrogen_bonds_accepted": 0}, {"atoms": "Si6–F7", "group": "F", "length_ang": 1.701, "bond_order": 0.5, "charge": -0.66, "hydrogen_bonds_accepted": 0, "angle_from_the_leaving_atom": 92}, {"atoms": "Si6–F8", "group": "F", "length_ang": 1.649, "bond_order": 0.58, "charge": -0.61, "hydrogen_bonds_accepted": 0, "angle_from_the_leaving_atom": 120}, {"atoms": "Si6–F9", "group": "F", "length_ang": 1.739, "bond_order": 0.46, "charge": -0.65, "hydrogen_bonds_accepted": 0, "angle_from_the_leaving_atom": 90}, {"atoms": "Si6–O13", "group": "OH", "length_ang": 1.683, "bond_order": 0.68, "charge": -0.9, "hydrogen_bonds_accepted": 1, "angle_from_the_leaving_atom": 124}]}, {"point": "intermediate 6", "what": "an adduct", "molecules": "Si₂H₉N₄OF₃ + F⁻ + 2 H₂O", "free_energy_at_25_C_kJ_per_mol": {"ωB97M-V": 17.3, "PBE0-D3(BJ)": 16.3, "r²SCAN-D4": 8.7, "LC-ωPBE-D3(BJ)": 18.5, "ωB97M-V in C-PCM": 20.6}, "energy_without_thermal_terms_by_ωB97M-V_kJ_per_mol": -63.6, "centre": "Si6", "centre's_charge": 1.97, "centre's_neighbours": [{"atoms": "Si6–N5", "group": "NH(Si), which leaves", "length_ang": 1.704, "bond_order": 0.8, "charge": -1.2, "hydrogen_bonds_accepted": 0}, {"atoms": "Si6–F7", "group": "F", "length_ang": 1.634, "bond_order": 0.6, "charge": -0.6, "hydrogen_bonds_accepted": 0, "angle_from_the_leaving_atom": 122}, {"atoms": "Si6–F8", "group": "F", "length_ang": 1.636, "bond_order": 0.59, "charge": -0.6, "hydrogen_bonds_accepted": 0, "angle_from_the_leaving_atom": 123}, {"atoms": "Si6–F9", "group": "F", "length_ang": 1.686, "bond_order": 0.52, "charge": -0.63, "hydrogen_bonds_accepted": 0, "angle_from_the_leaving_atom": 94}, {"atoms": "Si6–O13", "group": "OH₂", "length_ang": 1.873, "bond_order": 0.43, "charge": -0.75, "hydrogen_bonds_accepted": 0, "angle_from_the_leaving_atom": 92}]}], "ways_into_side_wells": [{"from": "intermediate 3", "to": "intermediate 5", "point": "saddle 6", "what": "Between the two ends of its descents, Si6–F10 breaks.", "unstable_mode_per_cm": "109i", "that_mode_mostly_changes": ["Si6–F10"], "free_energy_at_25_C_kJ_per_mol": {"ωB97M-V": 17.0, "PBE0-D3(BJ)": 28.4, "r²SCAN-D4": 14.8, "LC-ωPBE-D3(BJ)": 20.7, "ωB97M-V in C-PCM": 22.6}, "energy_without_thermal_terms_by_ωB97M-V_kJ_per_mol": -59.1, "centre": "Si6", "centre's_charge": 1.92, "centre's_neighbours": [{"atoms": "Si6–N5", "group": "NH(Si), which leaves", "length_ang": 1.777, "bond_order": 0.66, "charge": -1.2, "hydrogen_bonds_accepted": 0}, {"atoms": "Si6–F7", "group": "F", "length_ang": 1.675, "bond_order": 0.53, "charge": -0.64, "hydrogen_bonds_accepted": 0, "angle_from_the_leaving_atom": 101}, {"atoms": "Si6–F8", "group": "F", "length_ang": 1.701, "bond_order": 0.53, "charge": -0.64, "hydrogen_bonds_accepted": 0, "angle_from_the_leaving_atom": 165}, {"atoms": "Si6–F9", "group": "F", "length_ang": 1.704, "bond_order": 0.51, "charge": -0.64, "hydrogen_bonds_accepted": 0, "angle_from_the_leaving_atom": 90}, {"atoms": "Si6–F10", "group": "F", "length_ang": 2.37, "bond_order": 0.16, "charge": -0.64, "hydrogen_bonds_accepted": 3, "angle_from_the_leaving_atom": 86}, {"atoms": "Si6–O13", "group": "OH", "length_ang": 1.722, "bond_order": 0.61, "charge": -0.94, "hydrogen_bonds_accepted": 0, "angle_from_the_leaving_atom": 89}]}, {"from": "the reactants' complex", "to": "intermediate 6", "point": "saddle 7", "what": "Between the two ends of its descents, Si6–O13 forms.", "unstable_mode_per_cm": "42i", "that_mode_mostly_changes": ["Si6–O13"], "free_energy_at_25_C_kJ_per_mol": {"ωB97M-V": 40.6, "PBE0-D3(BJ)": 40.0, "r²SCAN-D4": 34.0, "LC-ωPBE-D3(BJ)": 45.6, "ωB97M-V in C-PCM": 44.9}, "energy_without_thermal_terms_by_ωB97M-V_kJ_per_mol": -38.2, "centre": "Si6", "centre's_charge": 2.04, "centre's_neighbours": [{"atoms": "Si6–N5", "group": "NH(Si), which leaves", "length_ang": 1.669, "bond_order": 0.86, "charge": -1.21, "hydrogen_bonds_accepted": 0}, {"atoms": "Si6–F7", "group": "F", "length_ang": 1.598, "bond_order": 0.64, "charge": -0.57, "hydrogen_bonds_accepted": 0, "angle_from_the_leaving_atom": 116}, {"atoms": "Si6–F8", "group": "F", "length_ang": 1.599, "bond_order": 0.64, "charge": -0.57, "hydrogen_bonds_accepted": 0, "angle_from_the_leaving_atom": 120}, {"atoms": "Si6–F9", "group": "F", "length_ang": 1.606, "bond_order": 0.62, "charge": -0.58, "hydrogen_bonds_accepted": 0, "angle_from_the_leaving_atom": 108}, {"atoms": "Si6–O13", "group": "OH₂", "length_ang": 2.734, "bond_order": 0.1, "charge": -0.82, "hydrogen_bonds_accepted": 0, "angle_from_the_leaving_atom": 76}]}], "net_reaction": {"about": "That bond's reaction with the neutral reagent, between separate molecules in the continuum with no explicit water, each at 1 mol/L but for water, which is pure. Against eight measured equilibria, ωB97M-V's net reactions are 28 kJ/mol (109%) too favourable for the four in which HF replaces a borate's OH, and 6 (47%) off on average for the rest. Against the NBS tables (Wagman et al., J. Phys. Chem. Ref. Data 11, Suppl. 2, 1982), ωB97M-V in SMD hydrates a lone HF 14 kJ/mol (43%) too weakly, and a water 4 kJ/mol (16%) too strongly, which by itself makes the side with HF too high.", "smiles": "F + N[Si](N)(N)N[Si](F)(F)F >> F[Si](F)(F)F + N[Si](N)(N)N", "free_energy_at_25_C_kJ_per_mol": {"ωB97M-V": -30.4, "PBE0-D3(BJ)": -27.1, "r²SCAN-D4": -36.3, "LC-ωPBE-D3(BJ)": -23.5, "CCSD(T)": -35.8, "ωB97M-V in C-PCM": -34.6}, "energy_without_thermal_terms_by_ωB97M-V_kJ_per_mol": -21.5}, "other_saddles_or_held_points": {"about": "These are the structures' own B3LYP-D4 energies, with no thermal terms, above the reactants' complex. None is on the paths above.", "list": [{"between": ["an adduct", "an adduct"], "is_a_saddle": true, "energy_kJ_per_mol": -12.2, "changing_bonds_ang": ["Si–O 2.84"]}, {"between": ["intermediate 4", "an adduct"], "is_a_saddle": true, "energy_kJ_per_mol": -6.1, "changing_bonds_ang": ["Si–F 2.73"]}, {"between": ["intermediate 5", "an adduct"], "is_a_saddle": true, "energy_kJ_per_mol": 7.7, "changing_bonds_ang": ["N–H 1.33", "F–H 1.27", "O–H 1.10", "O–H 1.20"]}, {"between": ["intermediate 4", "intermediate 2"], "is_a_saddle": true, "energy_kJ_per_mol": 10.8, "changing_bonds_ang": ["N–H 1.32", "O–H 1.09", "O–H 1.39", "O–H 1.21"]}]}, "starts_in_the_search": 9064, "series": ["SiF₃ bound to N, in which what changes is the group that leaves", "SiF₃–NHSi(NH₂)₃ with each etchant"], "structures_ang": {"the separate cluster": ["N 0.958 1.540 -1.154", "Si -0.173 0.371 -0.635", "N -1.023 1.132 0.652", "N -0.908 -0.220 -2.062", "N 0.402 -1.086 0.161", "Si 0.631 -1.305 1.794", "F -0.702 -1.359 2.674", "F 1.518 -0.186 2.509", "F 1.370 -2.691 2.084", "H 1.450 2.126 -0.484", "H 1.519 1.382 -1.987", "H -1.227 2.128 0.588", "H -1.792 0.649 1.112", "H -1.236 0.429 -2.774", "H -1.487 -1.055 -2.037", "H 0.701 -1.854 -0.442"], "the reactants' complex": ["N -0.004 -1.706 -2.362", "Si 0.340 -0.302 -1.435", "N -0.641 0.983 -2.026", "N 1.933 0.358 -1.321", "N -0.059 -0.803 0.185", "Si -1.054 -2.062 0.610", "F -2.523 -2.049 -0.020", "F -0.494 -3.511 0.238", "F -1.294 -2.099 2.191", "F -0.009 1.268 2.085", "O 1.862 2.475 0.659", "O -1.920 2.067 0.407", "O 0.089 -0.205 4.220", "H 0.483 -2.579 -2.167", "H -0.157 -1.610 -3.364", "H -0.188 1.831 -2.364", "H -1.448 0.761 -2.608", "H 2.638 -0.227 -0.872", "H 2.330 0.754 -2.174", "H 0.079 -0.089 0.928", "H 1.931 1.811 -0.066", "H 1.178 2.076 1.254", "H -1.254 1.800 1.087", "H -1.542 1.719 -0.431", "H 0.052 0.370 3.406", "H -0.329 -1.033 3.940"], "saddle 1": ["N -2.418 -0.328 1.476", "Si -0.755 -0.011 1.235", "N 0.074 -1.467 1.625", "N 0.114 1.234 2.061", "N -0.662 0.486 -0.434", "Si -1.690 0.150 -1.702", "F -1.337 0.955 -3.031", "F -1.903 -1.379 -2.106", "F -3.189 0.615 -1.367", "F 0.951 -0.813 -2.756", "O 1.226 -2.552 -0.855", "O 2.753 1.197 0.873", "O 2.110 1.201 -1.831", "H -3.128 0.348 1.200", "H -2.717 -0.844 2.301", "H -0.463 -2.304 1.846", "H 0.919 -1.427 2.191", "H -0.159 2.199 1.873", "H 0.253 1.118 3.066", "H 0.257 0.834 -0.728", "H 1.103 -1.874 -1.578", "H 0.837 -2.145 -0.050", "H 2.526 1.213 -0.085", "H 1.877 1.218 1.326", "H 1.770 1.980 -2.292", "H 1.652 0.397 -2.257"], "intermediate 1": ["N 1.591 1.228 1.092", "Si 0.056 1.421 0.296", "N -0.188 3.012 -0.311", "N -1.071 0.907 1.529", "N 0.059 0.340 -1.048", "Si -1.237 -0.417 -1.867", "F -2.375 0.613 -1.127", "F -1.805 0.041 -3.339", "F -2.029 -1.720 -1.232", "F -0.171 -1.508 -2.667", "O 1.782 -1.640 1.255", "O -1.006 -1.883 1.604", "O 2.022 -2.663 -1.330", "H 1.640 1.525 2.067", "H 2.401 1.615 0.606", "H -0.749 3.130 -1.153", "H -0.358 3.780 0.336", "H -0.864 1.238 2.474", "H -2.048 1.123 1.330", "H 0.977 -0.051 -1.253", "H 0.831 -1.841 1.413", "H 1.799 -0.649 1.201", "H -1.064 -0.883 1.610", "H -1.394 -2.133 0.749", "H 1.949 -2.281 -0.424", "H 1.253 -2.303 -1.811"], "saddle 2": ["N 0.898 -0.531 2.258", "Si -0.254 -0.539 0.946", "N -0.017 -1.960 -0.028", "N -1.812 -0.441 1.658", "N -0.104 0.850 -0.074", "Si 1.264 1.416 -1.047", "F 0.739 3.013 -0.851", "F 0.749 1.275 -2.613", "F 1.975 -0.121 -0.984", "F 2.792 2.029 -1.351", "O -2.220 0.712 -2.017", "O -2.150 -2.117 -1.891", "O 2.341 1.668 1.293", "H 1.461 -1.370 2.396", "H 0.576 -0.194 3.166", "H 0.824 -1.939 -0.606", "H -0.043 -2.846 0.479", "H -2.028 -1.016 2.469", "H -2.634 -0.343 1.066", "H -1.469 0.746 -1.370", "H -1.826 1.021 -2.847", "H -0.606 1.639 0.335", "H -2.289 -1.159 -2.048", "H -1.400 -2.117 -1.239", "H 3.282 1.467 1.182", "H 1.949 0.857 1.718"], "intermediate 2": ["N 0.901 -0.448 2.243", "Si -0.315 -0.523 0.972", "N -0.045 -1.953 0.024", "N -1.854 -0.488 1.731", "N -0.182 0.857 -0.046", "Si 1.318 1.479 -0.857", "F 0.855 3.082 -0.535", "F 0.703 1.531 -2.430", "F 1.904 -0.111 -1.053", "F 2.835 2.057 -1.381", "O -2.068 0.671 -2.122", "O -2.121 -2.133 -1.904", "O 2.224 1.479 0.932", "H 1.399 -1.313 2.458", "H 0.615 -0.015 3.123", "H 0.798 -1.916 -0.552", "H -0.056 -2.835 0.538", "H -2.011 -1.053 2.563", "H -2.696 -0.462 1.159", "H -1.389 0.715 -1.388", "H -1.566 0.968 -2.896", "H -0.699 1.637 0.363", "H -2.205 -1.175 -2.105", "H -1.399 -2.139 -1.222", "H 3.186 1.368 0.864", "H 1.867 0.721 1.520"], "saddle 3": ["N -1.350 1.327 1.260", "Si -0.633 1.200 -0.323", "N 1.038 1.813 -0.109", "N -1.533 2.139 -1.435", "N -0.422 -0.363 -0.920", "Si 1.004 -1.466 -1.040", "F 1.441 -1.215 0.628", "F 0.710 -1.757 -2.697", "F 2.417 -2.431 -1.173", "F 0.094 -2.863 -0.609", "O 2.098 -0.005 -1.462", "O -1.637 -2.798 1.540", "O -0.143 -0.719 2.769", "H -1.263 2.236 1.718", "H -2.330 1.042 1.316", "H 1.399 1.776 0.847", "H 1.183 2.765 -0.453", "H -1.314 2.125 -2.429", "H -1.948 3.026 -1.159", "H 3.031 -0.171 -1.254", "H 1.735 0.909 -0.848", "H -1.228 -0.733 -1.421", "H -1.066 -2.841 0.746", "H -1.217 -2.089 2.074", "H -0.596 0.051 2.332", "H 0.531 -0.960 2.099"], "intermediate 3": ["N -1.908 1.016 1.138", "Si -0.706 0.947 -0.095", "N 0.868 1.574 0.709", "N -1.212 2.009 -1.319", "N -0.195 -0.529 -0.695", "Si 0.732 -1.799 0.226", "F 0.286 -1.034 1.730", "F 1.130 -2.629 -1.224", "F 1.606 -2.983 1.128", "F -0.680 -2.825 0.378", "O 2.215 -0.797 0.161", "O 2.607 0.447 -2.187", "O -3.103 -1.618 0.774", "H -1.631 0.787 2.092", "H -2.539 1.818 1.147", "H 0.758 1.851 1.690", "H 1.257 2.383 0.211", "H -0.742 2.041 -2.220", "H -1.711 2.873 -1.121", "H 2.939 -1.180 0.674", "H 1.574 0.801 0.662", "H -0.671 -0.866 -1.528", "H 1.693 0.516 -2.501", "H 2.510 -0.041 -1.325", "H -2.254 -2.083 0.613", "H -2.822 -0.680 0.883"], "saddle 4": ["N 0.945 0.007 1.343", "Si 0.221 -1.271 0.233", "N 1.397 -1.952 -0.779", "N -0.372 -2.502 1.231", "N -0.816 -0.233 -0.703", "Si -2.211 0.791 0.191", "F -2.015 -0.179 1.600", "F -3.500 1.629 0.936", "F -3.336 -0.342 -0.437", "F -2.369 1.745 -1.220", "O 2.799 1.406 -0.314", "O 0.781 1.281 -1.956", "O -1.008 1.882 0.868", "H 1.195 -0.331 2.278", "H 1.793 0.429 0.902", "H 2.043 -2.663 -0.442", "H 1.787 -1.431 -1.560", "H -0.366 -3.467 0.906", "H -1.145 -2.316 1.864", "H -1.270 -0.776 -1.442", "H 3.522 0.905 -0.720", "H 2.047 1.398 -1.002", "H 0.372 2.147 -2.094", "H -0.082 0.537 -1.314", "H 0.261 0.802 1.423", "H -0.673 2.504 0.208"], "intermediate 4": ["N -0.523 -1.417 1.170", "Si 1.059 -0.924 0.688", "N 2.256 -0.332 1.746", "N 1.720 -2.298 -0.070", "N 0.736 0.475 -0.400", "Si -0.059 2.184 0.272", "F -0.251 1.465 1.815", "F -0.622 3.679 0.845", "F 1.541 2.611 0.689", "F 0.169 2.794 -1.296", "O -1.956 -2.115 -1.234", "O -2.176 0.390 -2.500", "O -1.649 1.634 -0.204", "H -1.089 -0.707 1.634", "H -0.580 -2.287 1.699", "H 2.726 -0.965 2.389", "H 2.156 0.599 2.143", "H 1.146 -2.920 -0.635", "H 2.695 -2.326 -0.356", "H 1.617 0.747 -0.847", "H -1.486 -1.871 -0.400", "H -1.976 0.904 -1.667", "H -2.026 -1.269 -1.729", "H 0.136 0.165 -1.170", "H -2.122 1.195 0.515", "H -1.443 0.591 -3.101"], "saddle 5": ["N 1.981 1.205 -1.153", "Si 0.451 1.164 -0.349", "N -0.632 2.510 -0.258", "N 0.871 0.797 1.293", "N -0.452 -0.049 -1.168", "Si -1.028 -2.367 0.398", "F -0.354 -3.281 -0.849", "F -1.502 -3.664 1.285", "F -1.724 -1.228 1.466", "F -2.346 -2.118 -0.586", "O -2.866 1.300 1.154", "O 2.679 -1.637 -0.795", "O 0.510 -1.969 0.933", "H 1.981 1.324 -2.166", "H 2.726 1.771 -0.748", "H -1.052 2.845 -1.125", "H -0.351 3.309 0.311", "H 0.290 1.178 2.039", "H 1.853 0.853 1.563", "H -2.141 1.771 0.677", "H -2.521 0.394 1.267", "H -0.002 -0.632 -1.869", "H 2.549 -0.675 -0.960", "H 1.914 -1.874 -0.222", "H -1.426 0.112 -1.406", "H 0.591 -1.040 1.268"], "the products' complex": ["N -0.608 -0.160 -1.410", "Si -0.607 -1.522 -0.331", "N -2.047 -2.360 -0.733", "N 0.621 -2.716 -0.364", "N -0.382 -0.758 1.217", "Si 2.865 1.338 0.622", "F 3.460 1.186 -0.900", "F 4.415 1.079 1.244", "F 2.870 2.845 1.275", "F 1.334 1.719 -0.085", "O -0.998 2.665 1.136", "O -2.769 1.444 -0.670", "O 2.266 0.048 1.439", "H -0.681 -0.372 -2.406", "H 0.145 0.516 -1.264", "H -2.905 -1.849 -0.925", "H -2.249 -3.267 -0.319", "H 1.552 -2.504 -0.013", "H 0.663 -3.393 -1.122", "H -0.444 -1.370 2.032", "H -0.152 2.357 0.759", "H -0.934 0.081 1.398", "H -3.008 2.016 -1.415", "H -1.674 2.293 0.526", "H 1.298 -0.175 1.323", "H -2.031 0.861 -1.015"], "intermediate 5": ["N -0.122 1.423 -0.866", "Si -0.292 -0.335 -1.393", "N -1.500 -0.498 -2.573", "N 1.218 -0.650 -2.098", "N -0.655 -1.166 0.054", "Si -1.890 -0.916 1.241", "F -1.349 -2.238 2.165", "F -3.361 -1.640 1.072", "F -2.501 0.430 0.326", "F 1.876 1.643 0.813", "O 1.091 0.521 3.064", "O 3.650 0.140 -0.326", "O -1.702 0.074 2.588", "H -0.979 1.721 -0.385", "H 0.690 1.554 -0.183", "H -2.472 -0.620 -2.302", "H -1.418 -0.049 -3.482", "H 1.320 -1.432 -2.741", "H 2.086 -0.463 -1.590", "H 2.985 0.715 0.150", "H 1.378 0.942 2.213", "H -0.031 -1.946 0.253", "H -1.997 0.984 2.438", "H 3.811 -0.604 0.272", "H 0.136 0.346 2.944", "H 0.027 2.063 -1.654"], "intermediate 6": ["N 1.402 -2.641 -0.389", "Si 0.971 -0.984 -0.519", "N 2.133 0.241 -0.092", "N 0.596 -0.647 -2.174", "N -0.426 -0.715 0.469", "Si -0.543 -0.276 2.111", "F -1.308 -1.210 3.211", "F -0.057 1.180 2.677", "F 0.951 -0.948 2.511", "F -2.048 2.155 0.076", "O 0.625 2.703 -0.346", "O -1.960 0.783 -2.284", "O -2.193 0.565 1.831", "H 1.282 -3.106 0.509", "H 2.245 -2.981 -0.851", "H 2.417 0.263 0.888", "H 2.976 0.282 -0.668", "H 0.478 -1.434 -2.810", "H 1.115 0.096 -2.640", "H -1.104 0.296 -2.251", "H 1.130 1.858 -0.258", "H -1.256 -0.526 -0.089", "H -2.950 -0.024 1.683", "H -2.169 1.316 1.017", "H -0.313 2.470 -0.175", "H -1.996 1.284 -1.438"], "saddle 6": ["N 0.578 -1.455 0.579", "Si 0.518 -1.067 -1.242", "N 2.068 -1.219 -1.926", "N -0.409 -2.378 -1.827", "N 0.044 0.552 -1.311", "Si -1.275 1.354 -0.429", "F -2.285 1.786 -1.694", "F -2.262 2.058 0.764", "F -0.409 2.821 -0.458", "F 0.034 0.982 1.510", "O 2.193 2.310 0.861", "O -1.555 0.413 3.505", "O -1.936 -0.192 -0.056", "H -0.154 -2.106 0.883", "H 1.476 -1.859 0.865", "H 2.753 -0.470 -1.877", "H 2.507 -2.126 -2.060", "H -0.421 -2.541 -2.832", "H -1.336 -2.538 -1.437", "H 1.399 1.786 1.144", "H -2.536 -0.178 0.701", "H 0.682 1.175 -1.800", "H -0.991 -0.034 4.153", "H -0.946 0.641 2.754", "H 1.835 2.836 0.129", "H 0.428 -0.554 1.100"], "saddle 7": ["N 1.971 -2.282 0.059", "Si 1.012 -1.021 -0.571", "N 2.051 0.336 -0.789", "N 0.154 -1.147 -2.070", "N -0.298 -0.801 0.562", "Si -0.424 -0.701 2.223", "F -1.606 -1.538 2.899", "F -0.419 0.732 2.933", "F 0.890 -1.366 2.862", "F -1.745 2.430 -0.072", "O 0.818 2.675 0.483", "O -1.362 1.321 -2.438", "O -2.702 0.520 1.330", "H 1.550 -3.098 0.498", "H 2.868 -2.510 -0.363", "H 2.983 0.319 -0.378", "H 2.074 0.801 -1.695", "H -0.587 -1.847 -2.127", "H 0.719 -1.201 -2.918", "H -0.844 0.497 -2.291", "H 1.225 1.867 0.096", "H -1.153 -0.487 0.100", "H -2.370 1.316 0.812", "H -3.156 0.886 2.103", "H -0.151 2.584 0.287", "H -1.498 1.716 -1.537"]}, "run_times": ["search by a learned potential (OrbMol-v2) plus a model of solvation (26 atoms): 961 s on 32 vCPUs (AMD EPYC).", "convergence of saddles, with the descents to their ends, by B3LYP-D4 in C-PCM water, in PySCF, 16 runs (26 atoms): 102 to 1,395 s each on 8 vCPUs (AMD EPYC, Intel Xeon).", "relaxation of the lowest candidates by B3LYP-D4 in C-PCM water, in PySCF, 10 runs (16 to 26 atoms): 103 to 600 s each on 8 vCPUs (AMD EPYC, Intel Xeon).", "vibrations by B3LYP-D4 in C-PCM water, in PySCF, 16 runs (16 to 26 atoms): 237 to 2,512 s each on 16 vCPUs (AMD EPYC, Intel Xeon).", "def2-TZVPD single points in PySCF, in four functionals in SMD water, and in ωB97M-V also in C-PCM and a vacuum, 23 runs (2 to 26 atoms): 11 to 1,654 s each on 4 vCPUs (AMD EPYC, Intel Xeon).", "search by a learned potential (OrbMol-v2) plus a model of solvation, 5 runs (10 to 26 atoms): 97 to 1,197 s each on 16 vCPUs (AMD EPYC, Intel Xeon).", "relaxation of the lowest candidates by B3LYP-D4 in C-PCM water, in PySCF, 4 runs (2 to 13 atoms): 12 to 149 s each on 4 vCPUs (AMD EPYC, Intel Xeon).", "vibrations by B3LYP-D4 in C-PCM water, in PySCF, 4 runs (2 to 13 atoms): 7 to 189 s each on 4 vCPUs (AMD EPYC, Intel Xeon).", "search by a learned potential (OrbMol-v2) plus a model of solvation, 2 runs (2 to 5 atoms): 11 to 22 s each on 4 vCPUs (AMD EPYC, Intel Xeon)."]}